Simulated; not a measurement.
{"formula": "Sn3GeO8", "space_group": "Immm", "property": "Seebeck coefficient against doping and temperature", "of": {"carriers": "electrons"}, "method": {"name": "Boltzmann equation at a constant relaxation time, on r²SCAN's bands with spin–orbit coupling", "program": "The DFT code and BoltzTraP2 26.3.1"}, "notes": ["BoltzTraP2 interpolated the bands from 113 k-points that symmetry leaves distinct, and misses further points near the edges by about 1 meV.", "Each mass is that of one parabolic band with as many electrons and the same conductivity or Seebeck coefficient.", "The values without an axis are for grains of all orientations side by side.", "While one sign of carrier conducts, the coefficient depends on how the relaxation time changes with energy, and not on its length. The second set of values has scattering in proportion to the density of states, which in doped crystals missed measurements by more, nearly always falling short, and sometimes had the wrong sign.", "The highest power factor is sought among the dopings of 10¹⁷ to 10²¹ per cm³ that give the coefficient the carriers' own sign, and leave the Fermi level within 0.5 eV of the gap.", "Doping only moves the Fermi level in the static crystal's bands, which is crude at 10²¹ per cm³. Phonon drag and polarons are left out, and whether the crystal can be so doped or so heated isn't calculated.", "The remaining notes are on the crystal's structure and ground state.", "The gap of an oxide of Zn, Cd, In or tetravalent Sn in r²SCAN is often half the real one."], "caution": "Some of these results are doubtful; see the notes after them.", "structure": {"cell": {"a": 6.239, "b": 6.609, "c": 6.627}, "sites": [["Sn", "2a", 0, 0, 0], ["Sn", "4f", 0.2494, 0.5, 0], ["Ge", "2b", 0, 0.5, 0.5], ["O", "4g", 0, 0.3028, 0], ["O", "4h", 0, 0.2028, 0.5], ["O", "8m", 0.2675, 0, 0.1874]], "relaxed_in": "r²SCAN", "starting_structure": "an ordered model of a disordered alloy, made by putting other elements into a structure from the Materials Project or the Crystallography Open Database and relaxing it with the learned potential PET-OMat"}, "values": {"net_doping_per_cm3": [1e+18, 1e+19, 1e+20, 1e+21], "seebeck_coefficient_microvolt_per_K": {"300 K": [-302, -127, -33, null], "600 K": [-392, -203, -65, null], "900 K": [-446, -253, -95, null]}, "seebeck_coefficient_with_scattering_by_density_of_states_microvolt_per_K": {"300 K": [-254, -91, -17, null], "600 K": [-342, -158, -36, null], "900 K": [-394, -203, -56, null]}, "seebeck_coefficient_by_axis_microvolt_per_K": {"a": {"300 K": [-303, -128, -33, null], "600 K": [-393, -204, -66, null], "900 K": [-447, -254, -95, null]}, "b": {"300 K": [-302, -127, -33, null], "600 K": [-392, -203, -65, null], "900 K": [-446, -253, -95, null]}, "c": {"300 K": [-302, -127, -33, null], "600 K": [-392, -203, -65, null], "900 K": [-446, -253, -95, null]}}, "conductivity_over_relaxation_time_1e18_per_ohm_m_s": {"300 K": [0.12, 1.2, 11, null], "600 K": [0.12, 1.2, 10, null], "900 K": [0.11, 1.1, 10, null]}, "conductivity_over_relaxation_time_by_axis_1e18_per_ohm_m_s": {"a": {"300 K": [0.14, 1.4, 12, null], "600 K": [0.13, 1.3, 12, null], "900 K": [0.13, 1.3, 12, null]}, "b": {"300 K": [0.12, 1.2, 10, null], "600 K": [0.11, 1.1, 10, null], "900 K": [0.11, 1.1, 9.8, null]}, "c": {"300 K": [0.11, 1.1, 9.6, null], "600 K": [0.11, 1.1, 9.4, null], "900 K": [0.1, 1.0, 9.3, null]}}, "undoped_seebeck_coefficient_microvolt_per_K": {"900 K": -805}, "undoped_seebeck_coefficient_with_scattering_by_density_of_states_microvolt_per_K": {"900 K": -1006}, "undoped_seebeck_coefficient_by_axis_microvolt_per_K": {"a": {"900 K": -874}, "b": {"900 K": -765}, "c": {"900 K": -767}}, "undoped_conductivity_over_relaxation_time_1e18_per_ohm_m_s": {"900 K": 8.7e-05}, "undoped_conductivity_over_relaxation_time_by_axis_1e18_per_ohm_m_s": {"a": {"900 K": 9.5e-05}, "b": {"900 K": 8.5e-05}, "c": {"900 K": 8e-05}}, "undoped_carriers_of_each_sign_per_cm3": {"900 K": 680000000000000.0}, "fermi_level_above_the_conduction_band_bottom_eV": {"300 K": [-0.02, 0.07, 0.32, null], "600 K": [-0.1, 0.03, 0.31, null], "900 K": [-0.21, -0.01, 0.3, null]}, "conductivity_mass_in_electron_masses": {"300 K": [0.23, 0.23, 0.27, null], "600 K": [0.24, 0.24, 0.27, null], "900 K": [0.25, 0.25, 0.28, null]}, "seebeck_mass_in_electron_masses": {"300 K": [0.22, 0.23, 0.24, null], "600 K": [0.23, 0.23, 0.24, null], "900 K": [0.23, 0.23, 0.24, null]}, "highest_power_factor_over_relaxation_time_1e10_W_per_m_K2_s": {"300 K": 1.9, "600 K": 5.4, "900 K": 9.7}, "doping_at_that_power_factor_per_cm3": {"300 K": 9e+18, "600 K": 3e+19, "900 K": 5e+19}, "seebeck_coefficient_at_that_power_factor_microvolt_per_K": {"300 K": -135, "600 K": -135, "900 K": -135}, "gap_of_these_bands_eV": 1.78}, "ground_state": {"method": "r²SCAN", "program": "dft", "energy_above_hull_meV_per_atom": 35, "magnetic_order": "none"}, "notes_on_the_results": {"notes": ["The bands have a gap of 1.78 eV, against a gap of 1.77 eV without spin–orbit coupling.", "Within 0.3 eV of their bottom, the conduction bands have minima at Γ (one valley).", "The undoped values hang on the gap, and the coefficient above all on the assumption that electrons and holes have the same relaxation time. At 900 K they hold only for a perfect crystal, since a real one's defects can outnumber so few carriers. At 900 K the coefficient can be tens of μV/K off, since the sums count no state over 18 kT from the Fermi level. At 300 and 600 K the gap is too wide for the sums to give them.", "A null Seebeck coefficient at one doping is where the Fermi level would lie over 0.5 eV beyond the gap, which wasn't calculated."], "on_the_method": {"known_error": "In our only tests with gaps over 1 eV in r²SCAN, on three oxides and TiCoSb, whose gaps reach 2.2 eV, it fell short of all 14 measured coefficients, typically by a third."}}, "run_times": {"this_property": ["r²SCAN+SOC single point with band energies, 3 runs (12 atoms, 4×4×4 k-mesh): from 10 s (bands at 51 k-points) to 13 s (bands at 49 k-points) on 16 vCPUs (AMD EPYC), summing to 33 s.", "r²SCAN+SOC single point with band energies (12 atoms, 4×4×4 k-mesh, bands at 4 k-points): 10 s on 4 vCPUs (AMD EPYC).", "BoltzTraP2, band interpolation and Boltzmann transport (12 atoms, 8 bands, 113 irreducible k-points): 12 s on 4 vCPUs (Intel Xeon).", "BoltzTraP2, band interpolation and search for valleys (12 atoms, 8 bands, 113 irreducible k-points): 7 s on 4 vCPUs (Intel Xeon).", "Together these used 11 vCPU-minutes."]}}